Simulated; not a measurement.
{"formula": "GeNb2O6", "space_group": "R3", "property": "relaxed structure and formation energy", "method": {"name": "r²SCAN", "program": "dft", "known_error": "On oxides and halides in our tests, it missed measured formation enthalpies by 0.07 eV per atom and volumes by 1% on average. Its competing phases and elements may have used one too. Put on one zero, their energies agreed within 0.13 meV per atom in nine of ten, but about one magnetic run in fifty ended in another state."}, "notes": ["A learned potential took the relaxation's first steps, and DFT finished it. No distortion of lower symmetry was looked for, except any that an order of spins or orbitals brings, so the crystal may be unstable against one.", "The hull is built from a list of measured and predicted phases of these elements, in the same method. Most of those were relaxed by a learned potential and then loosely by DFT, which in a few left the potential's cell as it was.", "In our tests the cohesive energies of 22 transition metals missed by 0.4 eV per atom on average, and a compound carries its elements' errors in proportion.", "A label such as Ge1 counts that element's sites, in the structure's order.", "The gap in r²SCAN is typically 20 to 30% too narrow, by our tests."], "structure": {"cell": {"a": 10.488, "c": 11.602}, "sites": [["Ge", "3a", 0, 0, 0], ["Ge", "3a", 0, 0, 0.2357], ["Ge", "3a", 0, 0, 0.5684], ["Nb", "9b", 0.0031, 0.657, 0.8131], ["Nb", "9b", 0.017, 0.3392, 0.1092], ["O", "9b", 0.0214, 0.5107, 0.428], ["O", "9b", 0.0514, 0.6772, 0.9641], ["O", "9b", 0.0508, 0.3797, 0.9576], ["O", "9b", 0.0836, 0.1675, 0.113], ["O", "9b", 0.1814, 0.3651, 0.4883], ["O", "9b", 0.194, 0.0979, 0.4863]], "relaxed_in": "r²SCAN", "before_relaxation": {"source": "a guess, made by putting other elements into another crystal's structure, and relaxing or resizing it with learned potentials", "space_group": "R3", "cell": {"a": 10.446, "c": 11.66}, "sites": [["Ge", "3a", 0, 0, 0], ["Ge", "3a", 0, 0, 0.2347], ["Ge", "3a", 0, 0, 0.5679], ["Nb", "9b", 0.0009, 0.6566, 0.8125], ["Nb", "9b", 0.0159, 0.3376, 0.1062], ["O", "9b", 0.0226, 0.5121, 0.4244], ["O", "9b", 0.0515, 0.6773, 0.9618], ["O", "9b", 0.0516, 0.3801, 0.9565], ["O", "9b", 0.0836, 0.1684, 0.1125], ["O", "9b", 0.1812, 0.3672, 0.4887], ["O", "9b", 0.1928, 0.0981, 0.4844]]}}, "values": {"formation_energy_eV_per_atom": -2.478, "energy_above_hull_meV_per_atom": 72, "cohesive_energy_eV_per_atom": 6.23, "band_gap_eV": 2.28, "gap_is_direct": false, "least_direct_gap_eV": 2.33, "density_g_per_cm3": 4.79, "volume_Å3_per_atom": 13.64, "magnetic_order": "none", "dimensions_of_bonding": 3, "is_polar": true, "nearest_neighbours_Å": {"Nb–O": 1.8, "Ge–O": 2.0}, "neighbours": {"Ge1 and Ge3": "3 O at 2.00 to 2.01 Å [GeO₃ trigonal pyramid]", "Ge2": "3 O at 2.08 Å [GeO₃ trigonal pyramid]", "Nb1 and Nb2": "6 O at 1.80 to 2.24 Å [NbO₆ octahedron, uneven bonds, angles 78 to 101°]", "O1 and O5": "2 Nb at 1.88 to 1.91 Å (148 to 150° apart)", "O2 and O3": "2 Nb (1 at 1.80 to 1.81 and 1 at 2.16 to 2.17 Å) (155° apart)", "O4": "2 Ge at 2.01 and 2.08 Å and 2 Nb at 2.23 and 2.24 Å", "O6": "1 Ge at 2.00 Å and 2 Nb at 2.07 and 2.08 Å"}, "shortest_distances_of_other_pairs_Å": {"Ge–Ge": 2.73, "Nb–Nb": 3.26, "Ge–Nb": 3.57}, "lowest_mixture_of_other_formulas": [{"formula": "Nb2O5", "space_group": "C2/c", "share_of_atoms": 0.778, "formation_energy_eV_per_atom": -2.889, "structure_is_from": "the Materials Project"}, {"formula": "GeO2", "space_group": "P4_2/mnm", "share_of_atoms": 0.167, "formation_energy_eV_per_atom": -1.818, "structure_is_from": "the Materials Project"}, {"formula": "Ge", "share_of_atoms": 0.056}], "energy_above_that_mixture_meV_per_atom": 72}, "notes_on_the_results": {"notes": ["Through their 3 O, Ge1 and Ge2 each share a face with 1 Ge, and corners with 6 Nb. Through its 3 O, Ge3 shares corners with 6 Nb. Through its 6 O, each Nb shares an edge with 1 Nb, and corners with 3 Ge and 4 Nb (Nb–O–Nb 148 to 155°).", "The formation energy is relative to diamond Ge, bcc Nb and O₂ molecules.", "Another structure of this formula, one built by analogy with a form of SnNb₂O₆, in space group Cc, lies 55 meV per atom below the crystal. That structure has a formation energy of −2.533 eV per atom and 12.7 Å³ per atom, and is listed with 18 atoms in its primitive cell. On its own mesh of k-points, that structure's gap is 2.1 eV in r²SCAN.", "The relaxed crystal is itself among the listed phases, one built by analogy with a form of PbNb₂O₆.", "No moments survive from a start with parallel spins.", "The band gap is indirect, from Γ to a point near k = (0.33, 0.33, 0). The least direct gap lies at a point near k = (0.35, 0.27, 0.47). Here k is in the reciprocal axes of the conventional cell."]}, "run_times": {"relaxation_and_ground_state": ["The learned potential PET-MAD, first guess at the structure, which DFT may not use (27 atoms): 16 s on 4 vCPUs (AMD EPYC).", "r²SCAN single point (27 atoms, 32 k-points, spin-polarised): 29 s on 4 vCPUs (AMD EPYC).", "r²SCAN single point (27 atoms, 112 k-points): 17 s on 16 vCPUs (AMD EPYC).", "r²SCAN relaxation (27 atoms, 32 k-points, 7 steps): 19 s on 16 vCPUs (AMD EPYC).", "r²SCAN single point with band energies, 3 runs (27 atoms, 32 k-points): from 14 s (bands at 41 k-points) to 20 s (bands at 30 k-points) on 16 vCPUs (AMD EPYC), summing to 49 s.", "Together these used 26 vCPU-minutes."]}}